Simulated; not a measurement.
{"formula": "La2SiO4(CO3)", "space_group": "P-1", "property": "Seebeck coefficient against doping and temperature", "of": {"carriers": "holes"}, "method": {"name": "Boltzmann equation at a constant relaxation time, on HSE06's bands with spin–orbit coupling, as our own script fitted them to its levels and r²SCAN's", "program": "The DFT code and BoltzTraP2 26.3.1", "known_error": "In our only tests with gaps over 1 eV in r²SCAN, on three oxides and TiCoSb, whose gaps reach 2.2 eV, it fell short of all 14 measured coefficients, typically by a third."}, "notes": ["BoltzTraP2 interpolated the bands from 157 k-points that symmetry leaves distinct, and misses further points near the edges by about 2 meV.", "Each mass is that of one parabolic band with as many holes and the same conductivity or Seebeck coefficient.", "The values without an axis are for grains of all orientations side by side. In so low a symmetry the axes are the conductivity's principal ones, which are found anew at each doping and temperature.", "While one sign of carrier conducts, the coefficient depends on how the relaxation time changes with energy, and not on its length. The second set of values has scattering in proportion to the density of states, which in doped crystals missed measurements by more, nearly always falling short, and sometimes had the wrong sign.", "The highest power factor is sought among the dopings of 10¹⁷ to 10²¹ per cm³ that give the coefficient the carriers' own sign, and leave the Fermi level within 0.5 eV of the gap.", "Doping only moves the Fermi level in the static crystal's bands, which is crude at 10²¹ per cm³. Phonon drag and polarons are left out, and whether the crystal can be so doped or so heated isn't calculated.", "The remaining notes are on the crystal's structure and ground state.", "The gap in r²SCAN is typically 20 to 30% too narrow, by our tests."], "caution": "Some of these results are doubtful; see the notes after them.", "structure": {"cell": {"a": 6.751, "b": 6.759, "c": 7.028, "alpha": 94.42, "beta": 117.38, "gamma": 90.76}, "sites": [["La", "2i", 0.2177, 0.361, 0.2888], ["La", "2i", 0.2496, 0.0956, 0.7886], ["Si", "2i", 0.2471, 0.8502, 0.2711], ["C", "2i", 0.3155, 0.5969, 0.7666], ["O", "2i", 0.0141, 0.723, 0.1013], ["O", "2i", 0.1628, 0.0181, 0.3987], ["O", "2i", 0.1735, 0.7255, 0.7531], ["O", "2i", 0.2407, 0.4244, 0.6617], ["O", "2i", 0.3647, 0.9706, 0.1539], ["O", "2i", 0.4036, 0.6916, 0.4278], ["O", "2i", 0.475, 0.3613, 0.1201]], "relaxed_in": "r²SCAN", "starting_structure": "a guess, made by putting other elements into another crystal's structure, and relaxing or resizing it with learned potentials"}, "values": {"net_doping_per_cm3": [1e+18, 1e+19, 1e+20, 1e+21], "seebeck_coefficient_microvolt_per_K": {"300 K": [630, 432, 240, 80], "600 K": [714, 515, 318, 131], "900 K": [758, 560, 362, 169]}, "seebeck_coefficient_with_scattering_by_density_of_states_microvolt_per_K": {"300 K": [567, 370, 180, 21], "600 K": [654, 455, 259, 73], "900 K": [705, 506, 308, 116]}, "seebeck_coefficient_by_axis_microvolt_per_K": {"best conducting": {"300 K": [631, 433, 240, 78], "600 K": [710, 512, 315, 126], "900 K": [752, 554, 356, 161]}, "second": {"300 K": [634, 436, 243, 95], "600 K": [730, 532, 335, 153], "900 K": [777, 579, 381, 188]}, "third": {"300 K": [623, 426, 233, 65], "600 K": [704, 505, 308, 120], "900 K": [756, 558, 360, 171]}}, "conductivity_over_relaxation_time_1e18_per_ohm_m_s": {"300 K": [0.011, 0.11, 1.0, 7.9], "600 K": [0.0073, 0.073, 0.72, 5.7], "900 K": [0.0051, 0.051, 0.5, 4.2]}, "conductivity_over_relaxation_time_by_axis_1e18_per_ohm_m_s": {"best conducting": {"300 K": [0.021, 0.21, 2.0, 16], "600 K": [0.014, 0.14, 1.4, 11], "900 K": [0.0097, 0.097, 0.95, 7.9]}, "second": {"300 K": [0.0062, 0.061, 0.6, 4.8], "600 K": [0.0046, 0.046, 0.45, 3.9], "900 K": [0.0034, 0.034, 0.34, 3.0]}, "third": {"300 K": [0.0048, 0.047, 0.46, 3.2], "600 K": [0.0031, 0.031, 0.3, 2.2], "900 K": [0.002, 0.02, 0.2, 1.6]}}, "fermi_level_below_the_valence_band_top_eV": {"300 K": [-0.13, -0.07, 0.0, 0.1], "600 K": [-0.32, -0.2, -0.08, 0.07], "900 K": [-0.54, -0.36, -0.18, 0.02]}, "conductivity_mass_in_electron_masses": {"300 K": [2.7, 2.7, 2.7, 3.6], "600 K": [3.8, 3.8, 3.9, 4.9], "900 K": [5.6, 5.6, 5.7, 6.7]}, "seebeck_mass_in_electron_masses": {"300 K": [2.9, 2.9, 2.9, 2.8], "600 K": [2.8, 2.7, 2.7, 2.5], "900 K": [2.6, 2.6, 2.6, 2.4]}, "highest_power_factor_over_relaxation_time_1e10_W_per_m_K2_s": {"300 K": 7.1, "600 K": 11, "900 K": 12}, "doping_at_that_power_factor_per_cm3": {"300 K": 3e+20, "600 K": 5e+20, "900 K": 8e+20}, "seebeck_coefficient_at_that_power_factor_microvolt_per_K": {"300 K": 158, "600 K": 182, "900 K": 191}, "gap_of_these_bands_eV": 6.31}, "ground_state": {"method": "r²SCAN", "program": "dft", "energy_above_hull_meV_per_atom": 0, "magnetic_order": "none"}, "notes_on_the_results": {"notes": ["The bands are r²SCAN's, corrected by a fit to HSE06's own levels at 52 k-points. Near the edges the fit misses a point that is left out of it by about 15 meV, on average.", "The bands have a gap of 6.31 eV, against a gap of 4.86 eV in r²SCAN with spin–orbit coupling. HSE06 places f bands only roughly, so these results would be unreliable if the narrow f bands of La lay near a band edge, which this calculation doesn't tell.", "Within 0.3 eV of their top, the valence bands have maxima at Γ (one valley) and at Γ (one valley, 0.24 eV lower). Near the conduction band's bottom the fit misses one of HSE06's own levels by 26 meV."]}, "run_times": {"this_property": ["r²SCAN+SOC single point with band energies, 5 runs (22 atoms, 48 k-points): from 40 s (bands at 10 k-points) to 90 s (bands at 76 k-points) on 16 vCPUs (Intel Xeon), summing to 5.0 min.", "Gaussian-process model of a hybrid's correction to the bands, 4 runs: 1 to 3 s each on 4 vCPUs (AMD EPYC), summing to 8 s.", "HSE06+SOC single point with band energies, 4 runs (22 atoms, 18 k-points, light settings): from 97 s (bands at 9 k-points) to 3.9 min (bands at 12 k-points) on 16 vCPUs, summing to 11 min.", "BoltzTraP2, band interpolation and Boltzmann transport (22 atoms, 17 bands, 157 irreducible k-points): 4 s on 4 vCPUs (AMD EPYC).", "BoltzTraP2, band interpolation and search for valleys (22 atoms, 17 bands, 157 irreducible k-points): 2 s on 4 vCPUs (AMD EPYC).", "Together these used 4.2 vCPU-hours."]}}